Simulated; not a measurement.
{"subject": "Diffusion of Ca along the coincidence interface of Cu(111) with bcc Ta(110)", "series": ["Solutes and the host's own atoms diffusing along the coincidence interface of Cu(111) with bcc Ta(110), in which the moving element changes", "Diffusion of Ca along interfaces of Cu (fcc), in which the liner or cap changes"], "method": "Plane-wave PAW r²SCAN, at a cutoff of 450 eV, with no spin–orbit coupling, zero-point energy, tunnelling or entropy. The periodic cell has 138 sites and one defect, 8.8 Å from its images. Its size is fixed, as are the atoms at its second interface, 14.7 Å away through the Cu and 9.3 Å on the other side. The perfect crystal's cell has 108 sites, and meshes that are about as dense. A learned potential proposed the defect's forms and the hops between them, some of several atoms at once, from 4.5 Å into the Cu, where heights are negative, to 1.0 Å beyond the interface. The guest wasn't tried on the sites of the Ta or inside that, where it may lie lower. An optimiser of ours then relaxed on r²SCAN's forces the forms that might be lowest, and the forms and saddles of the lowest routes, aiming at 0.03 eV/Å, on 5 k-points and with a Gaussian smearing of 0.25 eV. Those runs had no spin. It passed by those of the host's hops that the potential, corrected by the case's DFT results, put about 0.3 eV or more under their route's top. For some lesser hop it found only a path that stays under the route's top, and no saddle. Hops in which atoms pass from site to site in a ring round the cell were left out. Each relaxed hop was traced from end to end, in steps that move no atom by more than about 1 Å, so a short one may have no points but its ends and its top. No frequencies were calculated. Each energy is a single point on 31 k-points, with a search for lower electronic states, extrapolated from a smearing of 0.15 eV. There the program solves a few k-points and interpolates to the rest, and the search's trials take a coarser mesh. The other methods are such single points on r²SCAN's deciding structures, on 31 k-points, scaled to their own volume of Cu: PBEsol (360 eV, lengths × 0.9964) and RPBE (360 eV, lengths × 1.0269). Lengths, charges and moments are r²SCAN's. A route is a chain of hops that carries Ca on without end, at least partly along the named direction, and its migration barrier is its highest point over that defect's lowest form. A guest and its vacancy or extra atom travel together, within about half the cell's width, so routes on which they part are left out. Each activation energy counts from the lowest state in its own cell, so where the interface binds the mover it can have a higher one than the crystal and still carry more. An activation energy adds the cost of forming that defect from the lowest state of Ca in the same cell, with the host's atoms taken from or given to the perfect crystal.", "known_errors": "In random cases without a gap, a second search, twice as hard and on another potential, changed the easiest direction's value by 0.03 eV on average (2% of the mean value), and by over 0.1 eV in 4 of 32, and the other direction's by 0.02 eV on average (1% of the mean value), and by over 0.1 eV in 3 of 32. In tests, mostly of metals' grain boundaries, a new search in a cell of about twice the area changed the easiest direction's value by 0.15 eV on average (8% of the mean value), and by over 0.1 eV in 7 of 12, and the other direction's by 0.13 eV on average (6% of the mean value), and by over 0.1 eV in 3 of 11. One ordered boundary or interface at 0 K isn't a real one, which is more disordered and has many routes.", "lab_check": "This sort missed its lab check, of activation energies along wires' interfaces. Differences between liners or caps were off by 0.39 eV, or 128% of their measured size. Real liners and caps are often amorphous, and ours are crystals.", "clean_interface": {"method": "r²SCAN", "surface_cells_of_wire_and_partner": [14, 10], "angle_between_their_shortest_lattice_vectors_deg": 10.2, "wire_strain_percent": 0, "partner_principal_strains_percent": [3.1, -2.7], "wire_thickness_A": 14.7, "partner_thickness_A": 9.2, "wire_atoms_in_a_full_layer": 14, "wire_atoms_added_at_the_interface": 0, "wires_outer_layers": [{"atoms": 14, "spacing_from_the_partners_first_layer_A": 2.31}], "pairs_across_the_interface": {"Cu-Ta": {"shortest_A": 2.53, "within_3.62_A": {"pairs_per_nm2": 58.1, "mean_A": 2.99}}}, "work_of_separation_J_m2": 3.49, "work_of_parting_one_layer_within_the_wire_J_m2": 3.08, "found_by": "learned potentials' searches over translations and the number of the wire's atoms, with the lowest forms relaxed in r²SCAN. The orientation and termination were chosen, and the interface was kept sharp."}, "in_the_perfect_crystal": [{"defect": "Ca on a site", "searched": {"PET-MAD": {"starts": 5, "forms": 1}, "r²SCAN": {"forms": 1}}, "forms": [{"form": "A", "Ca": {"neighbours_A": {"Cu": [2.67, 2.67, 2.67, 2.67, 2.67, 2.67, 2.67, 2.67, 2.67, 2.67, 2.67, 2.67]}, "next_atom_beyond_those_A": 3.55, "Voronoi_volume_A3": 13.4, "from_the_nearest_Cu_site_A": 0.0, "Bader_charge_e": 1.2}, "over_the_lowest_form_eV": {"r²SCAN": 0.0}}], "lowest_form_over_the_lowest_state_of_Ca_here_eV": {"r²SCAN": 0.0, "PBEsol": 0.0, "RPBE": 0.0}}, {"defect": "Ca in place of Cu, with one Cu vacancy", "searched": {"PET-MAD": {"starts": 20, "forms": 6, "paths": 11}, "r²SCAN": {"forms": 2, "paths": 1}}, "forms": [{"form": "A", "Ca": {"neighbours_A": {"Cu": [2.53, 2.53, 2.53, 2.53, 2.85, 2.85, 2.86, 2.87]}, "next_atom_beyond_those_A": 3.28, "Voronoi_volume_A3": 16.3, "from_the_nearest_Cu_site_A": 1.24, "Bader_charge_e": 1.28}, "emptiest_Cu_site_before_it_was_emptied": {"neighbours_A": {"Cu": [2.53, 2.53, 2.53, 2.53, 2.53, 2.53, 2.53, 2.53, 2.53, 2.53, 2.53, 2.53]}, "next_atom_beyond_those_A": 3.58, "Voronoi_volume_A3": 11.4}, "nearest_atom_to_that_site_now_A": 1.29, "Ca_to_that_A": 1.29, "over_the_lowest_form_eV": {"r²SCAN": 0.0}}, {"form": "B", "Ca": {"neighbours_A": {"Cu": [2.66, 2.66, 2.66, 2.67, 2.67, 2.67, 2.67, 2.68, 2.68, 2.68, 2.68, 2.68]}, "next_atom_beyond_those_A": 3.53, "Voronoi_volume_A3": 13.5, "from_the_nearest_Cu_site_A": 0.03, "Bader_charge_e": 1.2}, "emptiest_Cu_site_before_it_was_emptied": {"neighbours_A": {"Cu": [2.53, 2.53, 2.53, 2.53, 2.53, 2.53, 2.53, 2.53, 2.53, 2.53, 2.53, 2.53]}, "next_atom_beyond_those_A": 3.58, "Voronoi_volume_A3": 11.4}, "nearest_atom_to_that_site_now_A": 2.38, "Ca_to_that_A": 4.35, "over_the_lowest_form_eV": {"r²SCAN": 0.7}}], "lowest_form_over_the_lowest_state_of_Ca_here_eV": {"r²SCAN": 0.42, "PBEsol": 0.54, "RPBE": 0.36}, "main_hops": [{"hop": 1, "between_forms": ["A", "B"], "atoms_that_move_A": [["Cu", 2.35], ["Ca", 1.22]], "Ca_at_the_top": {"neighbours_A": {"Cu": [2.6, 2.61, 2.61, 2.64, 2.68, 2.69, 2.77, 2.78, 2.78, 2.79, 2.86, 2.87]}, "next_atom_beyond_those_A": 3.29, "Voronoi_volume_A3": 14.2, "Bader_charge_e": 1.23}, "top_over_its_two_ends_eV": {"r²SCAN": [0.94, 0.23]}, "top_over_the_lowest_form_eV": {"r²SCAN": 0.94}}], "lowest_route_in_any_direction": {"hops_in_a_repeat": 4, "repeat_A": 2.53, "highest_hop": 1, "migration_barrier_eV": {"r²SCAN": 0.94, "PBEsol": 0.93, "RPBE": 0.79}}}, {"defect": "Ca as an interstitial, or on a site beside an interstitial Cu atom", "not_calculated": "The learned potential put this defect's forms, and any routes that it found, over 1 eV above another's."}], "at_the_interface": [{"defect": "Ca on a site", "searched": {"PET-MAD": {"starts": 44, "forms": 28}, "r²SCAN": {"forms": 2}}, "forms": [{"form": "A", "Ca": {"height_A": -2.96, "neighbours_A": {"Cu": [2.65, 2.65, 2.66, 2.66, 2.68, 2.69, 2.69, 2.75, 2.76, 2.81, 2.81, 2.86]}, "next_atom_beyond_those_A": 3.33, "Voronoi_volume_A3": 14.2, "from_the_nearest_Cu_site_A": 0.17, "Bader_charge_e": 1.22}, "over_the_lowest_form_eV": {"r²SCAN": 0.0}}]}, {"defect": "Ca in place of Cu, with one Cu vacancy", "searched": {"PET-MAD": {"starts": 292, "forms": 141, "paths": 134}, "r²SCAN": {"forms": 14, "paths": 8, "further_tops_looked_at": 1}}, "forms": [{"form": "A", "Ca": {"height_A": -2.4, "neighbours_A": {"Cu": [2.72, 2.75, 2.75, 2.78, 2.79, 2.8, 2.8, 2.82, 2.84, 2.87, 3.0, 3.11, 3.19, 3.19, 3.24]}, "next_atom_beyond_those_A": 3.7, "Voronoi_volume_A3": 16.4, "from_the_nearest_Cu_site_A": 0.92, "Bader_charge_e": 1.3}, "emptiest_Cu_site_before_it_was_emptied": {"height_A": -1.41, "neighbours_A": {"Cu": [2.42, 2.44, 2.44, 2.45, 2.47, 2.48, 2.49, 2.5, 2.63], "Ta": [2.54]}, "next_atom_beyond_those_A": 3.35, "Voronoi_volume_A3": 11.9}, "nearest_atom_to_that_site_now_A": 1.29, "Ca_to_that_A": 4.07, "host_atoms_well_off_their_sites": 5, "over_the_lowest_form_eV": {"r²SCAN": 0.0}}, {"form": "B", "Ca": {"height_A": -2.4, "neighbours_A": {"Cu": [2.75, 2.75, 2.76, 2.78, 2.78, 2.79, 2.79, 2.82, 2.85, 2.85, 2.99, 3.12, 3.16, 3.22, 3.23]}, "next_atom_beyond_those_A": 3.68, "Voronoi_volume_A3": 16.4, "from_the_nearest_Cu_site_A": 0.84, "Bader_charge_e": 1.3}, "emptiest_Cu_site_before_it_was_emptied": {"height_A": -1.41, "neighbours_A": {"Cu": [2.41, 2.42, 2.43, 2.45, 2.46, 2.49, 2.5, 2.53, 2.62], "Ta": [2.53]}, "next_atom_beyond_those_A": 3.44, "Voronoi_volume_A3": 11.8}, "nearest_atom_to_that_site_now_A": 1.38, "Ca_to_that_A": 4.29, "host_atoms_well_off_their_sites": 7, "over_the_lowest_form_eV": {"r²SCAN": 0.07}}, {"form": "C", "Ca": {"height_A": -3.19, "neighbours_A": {"Cu": [2.56, 2.58, 2.61, 2.62, 2.81, 2.89, 2.93, 2.98, 3.03, 3.03, 3.1, 3.17, 3.21, 3.21]}, "next_atom_beyond_those_A": 3.54, "Voronoi_volume_A3": 16.4, "from_the_nearest_Cu_site_A": 0.68, "Bader_charge_e": 1.29}, "emptiest_Cu_site_before_it_was_emptied": {"height_A": -3.29, "neighbours_A": {"Cu": [2.45, 2.48, 2.51, 2.51, 2.53, 2.53, 2.54, 2.54, 2.54, 2.54, 2.6, 2.64]}, "next_atom_beyond_those_A": 3.49, "Voronoi_volume_A3": 11.5}, "nearest_atom_to_that_site_now_A": 1.84, "Ca_to_that_A": 1.84, "over_the_lowest_form_eV": {"r²SCAN": 0.88}}, {"form": "D", "Ca": {"height_A": -3.17, "neighbours_A": {"Cu": [2.57, 2.59, 2.62, 2.65, 2.71, 2.76, 2.87, 2.89, 2.9, 2.94, 3.08, 3.1, 3.22]}, "next_atom_beyond_those_A": 3.44, "Voronoi_volume_A3": 16.0, "from_the_nearest_Cu_site_A": 0.78, "Bader_charge_e": 1.27}, "emptiest_Cu_site_before_it_was_emptied": {"height_A": -3.34, "neighbours_A": {"Cu": [2.41, 2.47, 2.48, 2.5, 2.51, 2.52, 2.52, 2.54, 2.55, 2.56, 2.6, 2.71]}, "next_atom_beyond_those_A": 3.46, "Voronoi_volume_A3": 11.4}, "nearest_atom_to_that_site_now_A": 1.84, "Ca_to_that_A": 1.84, "host_atoms_well_off_their_sites": 1, "over_the_lowest_form_eV": {"r²SCAN": 1.28}}, {"form": "E", "Ca": {"height_A": -3.19, "neighbours_A": {"Cu": [2.57, 2.58, 2.61, 2.61, 2.73, 2.74, 2.87, 2.89, 2.91, 2.92, 3.02, 3.1, 3.21]}, "next_atom_beyond_those_A": 3.66, "Voronoi_volume_A3": 15.9, "from_the_nearest_Cu_site_A": 0.67, "Bader_charge_e": 1.26}, "emptiest_Cu_site_before_it_was_emptied": {"height_A": -3.3, "neighbours_A": {"Cu": [2.47, 2.48, 2.5, 2.51, 2.53, 2.53, 2.54, 2.55, 2.55, 2.58, 2.59, 2.59]}, "next_atom_beyond_those_A": 3.42, "Voronoi_volume_A3": 11.5}, "nearest_atom_to_that_site_now_A": 1.91, "Ca_to_that_A": 1.91, "over_the_lowest_form_eV": {"r²SCAN": 1.32}}], "lowest_form_over_the_lowest_state_of_Ca_here_eV": {"r²SCAN": 0.0, "PBEsol": 0.0, "RPBE": 0.0}, "main_hops": [{"hop": 1, "between_forms": ["one that isn't listed", "one that isn't listed"], "atoms_that_move_A": [["Cu", 2.95], ["Ca", 0.83]], "Ca_at_the_top": {"height_A": -3.03, "neighbours_A": {"Cu": [2.49, 2.67, 2.69, 2.71, 2.73, 2.75, 2.75, 2.77, 2.81, 2.84, 2.87]}, "next_atom_beyond_those_A": 3.25, "Voronoi_volume_A3": 15.0, "Bader_charge_e": 1.24}, "top_over_the_lowest_form_eV": {"r²SCAN": 2.59}}, {"hop": 2, "between_forms": ["one that isn't listed", "one that isn't listed"], "atoms_that_move_A": [["Cu", 3.08], ["Ca", 1.28]], "Ca_at_the_top": {"height_A": -3.2, "neighbours_A": {"Cu": [2.48, 2.64, 2.68, 2.68, 2.69, 2.7, 2.73, 2.74, 2.76, 2.77, 2.84]}, "next_atom_beyond_those_A": 3.19, "Voronoi_volume_A3": 14.4, "Bader_charge_e": 1.22}, "top_over_the_lowest_form_eV": {"r²SCAN": 2.63}}, {"hop": 3, "between_forms": ["E", "C"], "atoms_that_move_A": [["Cu", 2.76], ["Ca", 1.77], ["Cu", 0.98]], "Ca_at_the_top": {"height_A": -3.12, "neighbours_A": {"Cu": [2.53, 2.67, 2.67, 2.72, 2.73, 2.73, 2.74, 2.76, 2.77, 2.78, 2.79]}, "next_atom_beyond_those_A": 3.33, "Voronoi_volume_A3": 14.8, "Bader_charge_e": 1.24}, "top_over_its_two_ends_eV": {"r²SCAN": [1.32, 1.76]}, "top_over_the_lowest_form_eV": {"r²SCAN": 2.64}}, {"hop": 4, "between_forms": ["D", "E"], "atoms_that_move_A": [["Cu", 3.01]], "Cu_at_the_top": {"height_A": -3.41, "neighbours_A": {"Cu": [2.25, 2.4, 2.4, 2.52, 2.59, 2.62, 2.84], "Ca": [2.56]}, "next_atom_beyond_those_A": 2.95, "Voronoi_volume_A3": 14.1, "Bader_charge_e": -0.07}, "top_over_its_two_ends_eV": {"r²SCAN": [1.39, 1.35]}, "top_over_the_lowest_form_eV": {"r²SCAN": 2.67}}], "lowest_route_along_[-101]": {"highest_hop": 4, "migration_barrier_eV": {"r²SCAN": 2.67, "PBEsol": 2.68, "RPBE": 2.23}}, "lowest_route_along_[1-21]": {"highest_hop": 4, "migration_barrier_eV": {"r²SCAN": 2.67, "PBEsol": 2.68, "RPBE": 2.23}}}, {"defect": "Ca as an interstitial, or on a site beside an interstitial Cu atom", "not_calculated": "The learned potential put this defect's forms, and any routes that it found, over 1 eV above another's."}], "result": {"in the perfect crystal": {"carried_in_r²SCAN_by": "Ca in place of Cu, with one Cu vacancy", "activation_energy_eV": {"r²SCAN": 1.35, "PBEsol": 1.47, "RPBE": 1.15}}, "along [-101]": {"carried_in_r²SCAN_by": "Ca in place of Cu, with one Cu vacancy", "activation_energy_eV": {"r²SCAN": 2.67, "PBEsol": 2.68, "RPBE": 2.23}}, "along [1-21]": {"carried_in_r²SCAN_by": "Ca in place of Cu, with one Cu vacancy", "activation_energy_eV": {"r²SCAN": 2.67, "PBEsol": 2.68, "RPBE": 2.23}}, "easiest_top_over_the_lowest_state_in_the_perfect_crystal_eV": {"r²SCAN": 1.82, "PBEsol": 1.9, "RPBE": 1.4}, "easiest_direction_less_the_perfect_crystal_eV": {"r²SCAN": 1.31, "PBEsol": 1.2, "RPBE": 1.07}, "with_the_segregation_energy_counted": {"about": "That difference plus the segregation energy is the change in the activation energy of the flux of Ca, while it's dilute and in equilibrium with the perfect crystal. A strongly bound one soon fills its sites, and then gains less.", "easiest_direction_less_the_perfect_crystal_eV": {"r²SCAN": 0.47, "PBEsol": 0.42, "RPBE": 0.25}, "agreement": "The methods agree on the sign. In r²SCAN, PBEsol and RPBE that flux has a higher activation energy along the interface. They span 0.22 eV, or 47% of the largest."}, "log10_rates": {"about": "The common logarithm of (kT/h) exp(−E/kT), per second, with that activation energy as E. The prefactor is assumed, and entropies and correlation are left out, so it may be off by a few powers of ten.", "at_100_C": {"easiest direction": {"r²SCAN": -23.2, "PBEsol": -23.3, "RPBE": -17.2, "spread": 6.1}, "perfect crystal": {"r²SCAN": -5.3, "PBEsol": -7.0, "RPBE": -2.6, "spread": 4.4}}, "at_400_C": {"easiest direction": {"r²SCAN": -6.8, "PBEsol": -6.9, "RPBE": -3.5, "spread": 3.4}, "perfect crystal": {"r²SCAN": 3.0, "PBEsol": 2.1, "RPBE": 4.5, "spread": 2.4}}}}, "structures": {"of": "Ca in place of Cu, with one Cu vacancy, at the interface, relaxed in r²SCAN", "cell_A": [[7.5846, 4.379, 0.0], [-2.5282, 8.7579, 0.0], [0.9129, 1.7468, 23.9855]], "interface_at_z_A": 11.99, "symbols": "Ta Ta Ta Ta Ta Ta Ta Ta Ta Ta Cu Cu Cu Cu Cu Cu Cu Cu Cu Cu Cu Cu Cu Cu Ta Ta Ta Ta Ta Ta Ta Ta Ta Ta Ta Ta Ta Ta Ta Ta Ta Ta Ta Ta Ta Ta Ta Ta Ta Ta Ta Ta Ta Ta Cu Cu Cu Cu Cu Cu Cu Cu Cu Cu Cu Cu Cu Cu Cu Cu Cu Cu Cu Cu Cu Cu Cu Cu Cu Cu Cu Cu Cu Cu Cu Cu Cu Cu Cu Cu Cu Cu Cu Cu Cu Cu Cu Cu Cu Cu Cu Cu Cu Cu Cu Cu Cu Cu Cu Cu Cu Cu Cu Cu Cu Cu Cu Cu Cu Cu Cu Cu Cu Cu Cu Cu Cu Cu Cu Cu Cu Cu Cu Cu Cu Cu Ca", "lowest_form_A": [[3.62, 4.77, 20.0], [0.04, 10.9, 20.0], [2.33, 9.19, 20.1], [1.36, 6.51, 20.11], [0.34, 3.87, 20.05], [6.9, 5.65, 20.02], [3.34, 11.82, 20.03], [-0.98, 8.27, 20.04], [5.62, 10.02, 20.08], [4.63, 7.39, 20.05], [4.9, 8.84, 22.41], [6.29, 11.15, 22.4], [5.03, 13.2, 22.3], [6.22, 6.82, 22.32], [1.11, 6.77, 22.62], [0.08, 9.01, 22.3], [1.11, 2.26, 22.24], [7.39, 9.02, 22.46], [2.48, 8.84, 22.6], [1.38, 11.19, 22.22], [2.27, 4.45, 22.22], [3.82, 10.99, 22.42], [5.09, 4.63, 22.24], [3.55, 6.62, 22.31], [6.29, 7.83, 13.12], [5.28, 5.16, 13.13], [5.05, 12.21, 13.14], [4.06, 9.59, 13.21], [3.02, 6.95, 13.13], [1.98, 4.34, 13.12], [0.95, 1.71, 13.14], [1.74, 11.3, 13.07], [0.74, 8.74, 13.1], [-0.27, 6.12, 13.15], [0.34, 3.89, 15.43], [6.9, 5.64, 15.43], [-0.91, 8.28, 15.43], [5.67, 10.03, 15.47], [4.64, 7.4, 15.44], [3.62, 4.76, 15.41], [0.09, 10.89, 15.4], [3.37, 11.77, 15.42], [2.36, 9.15, 15.45], [1.36, 6.52, 15.45], [1.97, 4.34, 17.73], [0.96, 1.7, 17.72], [0.71, 8.71, 17.76], [-0.3, 6.08, 17.79], [6.26, 7.84, 17.76], [5.25, 5.21, 17.72], [1.71, 11.34, 17.73], [5.01, 12.22, 17.75], [3.99, 9.6, 17.78], [2.98, 6.97, 17.77], [5.3, 6.42, 0.5], [-1.04, 4.24, 0.59], [5.33, 10.84, 0.46], [6.57, 4.24, 0.4], [1.51, 4.21, 0.51], [0.23, 6.47, 0.6], [-0.99, 8.67, 0.38], [0.24, 2.04, 0.42], [2.79, 6.39, 0.56], [1.52, 8.65, 0.51], [2.79, 2.09, 0.35], [4.06, 8.6, 0.52], [2.79, 10.81, 0.42], [4.05, 4.25, 0.41], [6.57, 5.7, 2.51], [0.24, 3.5, 2.56], [-1.05, 5.71, 2.59], [5.3, 12.29, 2.5], [2.79, 3.51, 2.52], [1.5, 5.69, 2.58], [0.22, 7.92, 2.57], [1.52, 1.34, 2.48], [4.04, 5.69, 2.56], [2.75, 7.9, 2.57], [1.5, 10.1, 2.53], [5.28, 7.88, 2.58], [4.02, 10.09, 2.54], [5.31, 3.52, 2.5], [1.47, 7.16, 4.63], [2.74, 9.35, 4.64], [4.03, 2.78, 4.62], [2.76, 4.96, 4.6], [5.25, 9.35, 4.63], [4.02, 11.54, 4.59], [5.29, 4.97, 4.59], [4.0, 7.16, 4.62], [-1.06, 7.17, 4.62], [0.24, 0.6, 4.57], [6.54, 7.16, 4.6], [0.23, 9.36, 4.63], [1.5, 2.78, 4.59], [0.21, 4.97, 4.61], [2.73, 6.4, 6.66], [3.97, 8.61, 6.71], [2.74, 10.79, 6.73], [4.02, 4.22, 6.66], [6.51, 8.62, 6.66], [5.25, 10.81, 6.7], [6.54, 4.24, 6.64], [5.25, 6.43, 6.64], [0.19, 6.43, 6.65], [-1.07, 8.64, 6.68], [0.2, 2.06, 6.62], [1.46, 8.61, 6.75], [2.74, 2.05, 6.73], [1.46, 4.24, 6.63], [4.03, 5.65, 8.73], [5.27, 7.84, 8.74], [4.08, 10.0, 8.8], [2.82, 12.29, 8.71], [0.22, 3.54, 8.68], [-1.05, 5.62, 8.74], [5.22, 12.27, 8.78], [6.47, 5.74, 8.68], [1.39, 5.74, 8.71], [0.04, 7.83, 8.73], [1.32, 1.37, 8.74], [2.75, 7.73, 8.75], [2.7, 3.65, 8.71], [6.68, 4.59, 10.85], [7.25, 6.85, 10.81], [5.44, 9.03, 10.88], [3.67, 11.05, 11.0], [2.04, 2.87, 10.93], [0.31, 4.8, 10.88], [-1.43, 6.87, 10.83], [6.64, 13.51, 10.95], [2.63, 5.59, 10.8], [0.99, 7.27, 10.89], [4.83, 6.63, 10.93], [3.12, 8.5, 11.01], [1.77, 12.77, 10.84], [1.4, 10.06, 9.6]], "top_of_the_easiest_route_A": [[3.62, 4.77, 20.0], [0.04, 10.9, 20.0], [2.33, 9.19, 20.1], [1.36, 6.51, 20.11], [0.34, 3.87, 20.05], [6.9, 5.65, 20.02], [3.34, 11.82, 20.03], [-0.98, 8.27, 20.04], [5.62, 10.02, 20.08], [4.63, 7.39, 20.05], [4.9, 8.84, 22.41], [6.29, 11.15, 22.4], [5.03, 13.2, 22.3], [6.22, 6.82, 22.32], [1.11, 6.77, 22.62], [0.08, 9.01, 22.3], [1.11, 2.26, 22.24], [7.39, 9.02, 22.46], [2.48, 8.84, 22.6], [1.38, 11.19, 22.22], [2.27, 4.45, 22.22], [3.82, 10.99, 22.42], [5.09, 4.63, 22.24], [3.55, 6.62, 22.31], [6.22, 7.94, 13.2], [5.16, 5.31, 13.12], [4.94, 12.29, 13.13], [3.98, 9.67, 13.24], [2.91, 7.04, 13.24], [1.88, 4.42, 13.19], [0.9, 1.78, 13.14], [1.66, 11.38, 12.96], [0.66, 8.74, 13.15], [-0.38, 6.15, 13.22], [0.29, 3.94, 15.47], [6.86, 5.7, 15.41], [-0.99, 8.32, 15.44], [5.59, 10.08, 15.5], [4.58, 7.44, 15.49], [3.57, 4.81, 15.43], [0.05, 10.94, 15.38], [3.3, 11.83, 15.39], [2.31, 9.2, 15.48], [1.3, 6.58, 15.5], [1.95, 4.36, 17.74], [0.94, 1.72, 17.72], [0.68, 8.73, 17.77], [-0.33, 6.1, 17.81], [6.24, 7.85, 17.78], [5.23, 5.23, 17.72], [1.69, 11.36, 17.71], [4.98, 12.24, 17.75], [3.96, 9.62, 17.8], [2.95, 6.99, 17.8], [5.34, 6.41, 0.52], [-1.0, 4.23, 0.6], [5.4, 10.83, 0.45], [6.63, 4.23, 0.38], [1.55, 4.18, 0.49], [0.28, 6.43, 0.6], [-0.92, 8.66, 0.35], [0.28, 2.03, 0.41], [2.84, 6.36, 0.55], [1.58, 8.63, 0.49], [2.85, 2.08, 0.32], [4.11, 8.58, 0.51], [2.85, 10.8, 0.4], [4.1, 4.24, 0.4], [6.67, 5.68, 2.52], [0.31, 3.47, 2.55], [-0.96, 5.68, 2.62], [5.44, 12.28, 2.46], [2.88, 3.49, 2.48], [1.58, 5.62, 2.57], [0.33, 7.87, 2.53], [1.63, 1.32, 2.44], [4.12, 5.66, 2.58], [2.85, 7.85, 2.55], [1.62, 10.08, 2.46], [5.36, 7.85, 2.62], [4.13, 10.06, 2.5], [5.43, 3.51, 2.45], [1.62, 7.04, 4.56], [2.9, 9.3, 4.54], [4.21, 2.77, 4.47], [2.89, 4.9, 4.64], [5.38, 9.32, 4.68], [4.23, 11.54, 4.49], [5.44, 4.94, 4.59], [4.12, 7.11, 4.68], [-0.88, 7.14, 4.65], [0.42, 0.58, 4.55], [6.66, 7.11, 4.64], [0.38, 9.3, 4.49], [1.62, 2.76, 4.51], [0.33, 4.9, 4.66], [2.9, 6.32, 6.76], [4.1, 8.56, 6.79], [3.03, 10.8, 6.47], [4.19, 4.12, 6.66], [6.63, 8.56, 6.71], [5.47, 10.79, 6.72], [6.79, 4.23, 6.58], [5.42, 6.36, 6.7], [0.39, 6.32, 6.73], [-0.8, 8.62, 6.73], [0.44, 2.03, 6.66], [1.64, 8.44, 6.48], [2.96, 2.01, 6.39], [1.65, 4.15, 6.71], [4.19, 5.46, 8.72], [5.35, 7.77, 8.84], [4.34, 10.02, 8.84], [3.15, 12.26, 8.59], [0.14, 3.56, 8.79], [-0.88, 5.66, 8.85], [5.54, 12.28, 8.74], [6.83, 5.7, 8.66], [1.69, 5.42, 8.88], [0.42, 7.64, 8.8], [2.12, 2.52, 8.58], [2.95, 7.53, 9.02], [5.52, 4.94, 10.63], [6.77, 7.04, 10.84], [5.42, 9.49, 11.0], [3.82, 11.41, 10.88], [1.65, 2.96, 10.9], [0.28, 4.9, 10.96], [-1.02, 7.27, 10.9], [5.36, 13.69, 10.8], [3.05, 5.24, 11.01], [1.41, 7.07, 11.01], [0.14, 9.53, 10.76], [4.36, 7.3, 11.09], [2.63, 9.17, 11.13], [1.41, 11.89, 10.35], [1.75, 9.9, 8.63]]}, "run_times": ["search for forms and paths on the learned potential PET-MAD, 14 runs (107 to 138 atoms): 2 to 3,245 s each on 8 vCPUs (AMD EPYC, Intel Xeon).", "search for forms and paths on the learned potential PET-MAD, 2 runs (137 to 139 atoms): 2,618 to 7,939 s each on 16 vCPUs (AMD EPYC, Intel Xeon).", "force constants on the learned potential PET-MAD, from which DFT's optimiser starts, 6 runs (137 to 138 atoms): 56 to 318 s each on 8 vCPUs (AMD EPYC, Intel Xeon).", "r²SCAN relaxations of forms, paths and saddles in the DFT code, 9 runs (137 to 138 atoms): 10 to 322 s each on one H100.", "r²SCAN single point, with a search for lower electronic states, in the DFT code, 14 runs (107 to 138 atoms): 34 to 76 s each on one H100.", "PBEsol stresses of the perfect crystal, for its lattice, in the DFT code (1 atoms): 4 s on 16 vCPUs (AMD EPYC).", "PBEsol single point, with a search for lower electronic states, in the DFT code, 4 runs (137 to 138 atoms): 27 to 33 s each on one H100.", "RPBE stresses of the perfect crystal, for its lattice, in the DFT code (1 atoms): 5 s on 16 vCPUs (AMD EPYC).", "RPBE single point, with a search for lower electronic states, in the DFT code, 4 runs (137 to 138 atoms): 29 to 36 s each on one H100.", "r²SCAN single point, with a search for lower electronic states, in the DFT code (138 atoms): 64 s on one H200.", "PBEsol single point, with a search for lower electronic states, in the DFT code (138 atoms): 25 s on one H200.", "RPBE single point, with a search for lower electronic states, in the DFT code (138 atoms): 27 s on one H200.", "r²SCAN relaxations of forms, paths and saddles in the DFT code, 4 runs (107 to 108 atoms): 221 to 514 s each on 8 vCPUs (AMD EPYC 9755).", "PBEsol single point, with a search for lower electronic states, in the DFT code, 4 runs (107 to 108 atoms): 311 to 878 s each on 8 vCPUs (AMD EPYC, AMD EPYC 9755).", "RPBE single point, with a search for lower electronic states, in the DFT code, 4 runs (107 to 108 atoms): 339 to 673 s each on 8 vCPUs (AMD EPYC, AMD EPYC 9755).", "r²SCAN single point, with a search for lower electronic states, in the DFT code (108 atoms): 371 s on 16 vCPUs (AMD EPYC)."]}